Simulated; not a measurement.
{"formula": "CaMg3(CO3)4", "space_group": "R32", "property": "point defect", "of": {"defect": "O vacancy", "site": ["O", "18f", 0.0106, 0.2088, 0.1826]}, "method": {"name": "HSE06 supercell at one k-point, with the atoms held where r²SCAN left them after a search in PBEsol, and corrected for its size", "program": "VASP 6.6.1, with our DFT code for the band gap and the permittivities, and pydefect 0.10.1 for the correction", "known_error": "Seven anion vacancies' levels were 0.5 eV from measured ones on average."}, "notes": ["The remaining notes are on the crystal's structure and ground state.", "The gap in r²SCAN is typically 20 to 30% too narrow, by our tests."], "caution": "Some of these results are doubtful; see the notes after them.", "values": {"host_band_gap_eV": 7.04, "stable_charges": [2, 0, -1, -2], "transition_levels": [{"charges": "+2/0", "above_valence_band_eV": 2.71, "below_conduction_band_eV": 4.33}, {"charges": "0/-1", "above_valence_band_eV": 5.95, "below_conduction_band_eV": 1.08}, {"charges": "-1/-2", "above_valence_band_eV": 6.69, "below_conduction_band_eV": 0.35}]}, "structure": {"cell": {"a": 9.507, "c": 7.773}, "sites": [["Ca", "3a", 0, 0, 0], ["Mg", "9d", 0.5438, 0, 0], ["C", "3b", 0, 0, 0.5], ["C", "9e", 0.4553, 0, 0.5], ["O", "9e", 0.5909, 0, 0.5], ["O", "9e", 0.8649, 0, 0.5], ["O", "18f", 0.0106, 0.2088, 0.1826]], "relaxed_in": "r²SCAN", "starting_structure": "a measured one from the Crystallography Open Database"}, "ground_state": {"method": "r²SCAN", "program": "our DFT code", "energy_above_hull_meV_per_atom": 5, "magnetic_order": "none"}, "notes_on_the_results": {"notes": ["Charges from +2 to −2 were calculated, in a supercell of 80 atoms whose images lie 9.5 Å apart. There, at one mean-value k-point, away from Γ, VASP relaxed 14 defect structures with PBEsol, and then, with r²SCAN, the best at each charge that the defect held. A relaxation stops, often at its first step in the second functional, once it is predicted to gain under 4 meV more in the first or 8 meV in the second, and that gain is counted. One that runs out of steps may have up to 50 meV left. The size correction (after Kumagai and Oba) uses a static permittivity of 7.8 to 8.5 by axis. Of three sites it is on the one that is lowest at a charge of +2, by 0.49 and 0.79 eV in PBEsol. Its other charges were started only there, and on another site its levels may differ.", "VASP then ran HSE06 on five of the defect's structures and on the perfect cell, with the atoms held. Those are the states that were stable in r²SCAN or might become so, and the hybrid hasn't tested any other charge. The valence-band top is the perfect cell's highest level, moved by r²SCAN's step from its k-point to the true top, and the gap of 7.0 eV is HSE06's by our DFT code.", "As the Fermi level rises through the gap, the defect's charge goes from +2 to 0, then −1, then −2. (+2/0) lies 2.71 eV above the valence-band top and 4.33 eV below the conduction-band bottom. It takes more than one electron at once (negative U), and there the charge +1 lies 0.15 eV higher. (0/−1) lies 5.95 eV above the valence-band top and 1.08 eV below the conduction-band bottom. (−1/−2) lies 6.69 eV above the valence-band top and 0.35 eV below the conduction-band bottom.", "Counting from the valence-band top, the study from r²SCAN's energies, in the same gap, has (+2/0) at 2.55 eV; (0/−1) at 5.77 eV; (−1/−2) at 6.49 eV.", "At a charge of +2, one O atom nearby moves 1.4 Å, to lie between two empty sites, and then has 2 C at 1.42 Å. At a charge of 0, one O atom nearby moves 2.9 Å, into the empty site (so that the vacancy is then on that atom's site), and then has 1 C at 1.28 Å and 1 Mg at 2.03 Å. At a charge of −1, with one unpaired electron and 63% of the atoms' spin on one C, one O atom nearby moves 3.0 Å, into the empty site (so that the vacancy is then on that atom's site), and then has 1 C at 1.28 Å and 1 Mg at 1.99 Å. At a charge of −2, its nearest C (at first 1.28 Å away) moves about 0.45 Å inwards.", "At a charge of −1, HSE06 leaves a force of 1.2 eV/Å, net of any in the perfect cell, on an atom, so that state might gain up to some tenths of an eV by relaxing.", "At a charge of 0 and −1 the vacancy has moved from the site that is named to a neighbouring one, which may be of another kind. Only the nearest neighbours are listed, so longer bonds may be left out.", "In the study in r²SCAN, the last electron at a charge of −1 and −2 is bound hardly more deeply, if at all, than one that traps itself in the perfect crystal, which gains 1.60 eV with its self-interaction avoided. So it may belong or pass to the host, and those charges may not be stable. HSE06 often makes so wide a gap too narrow, by a few tenths of an eV or, in the widest, by over 2 eV, so levels may lie further from one edge or both than is given, and one just inside the true gap may be missed."]}, "run_times": {"this_property": ["Our DFT code, r²SCAN single point (20 atoms, 54 k-points): 12 s on 4 vCPUs (AMD EPYC).", "Our DFT code, HSE06 single point with band energies (20 atoms, 3×3×3 k-mesh, bands at 4 k-points): 36 s on 16 vCPUs (AMD EPYC).", "Our DFT code, r²SCAN single point with band energies (20 atoms, 100 k-points, bands at 4 k-points): 14 s on 4 vCPUs (AMD EPYC).", "Our DFT code, r²SCAN DFPT Γ-point phonons, permittivity and Born charges with their ground state (20 atoms, 54 k-points, further k-points of its own for the field's response): 31 s on 16 vCPUs (AMD EPYC).", "pydefect, finite-size charge corrections, 20 runs: 2 to 3 s each on 4 vCPUs, summing to 45 s.", "Its runs, timed or not, include those on the perfect crystal, and the semilocal search for the defect's structures."]}}